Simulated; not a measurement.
{"formula": "Ta2RuPtSn2", "space_group": "I-42d", "property": "point defect", "of": {"defect": "interstitial H"}, "method": {"name": "HSE06 supercell at one k-point, with the atoms held where r²SCAN left them after a search in PBEsol, and corrected for its size", "program": "VASP 6.6.1, with our DFT code for the band gap and the permittivities, and pydefect 0.10.1 for the correction", "known_error": "Hydrogen's levels were 0.09 eV from measured ones on average in eight semiconductors."}, "notes": ["Charges from +1 to −1 were calculated, in a supercell of 60 atoms whose images lie 11.6 Å apart. There, at one mean-value k-point, away from Γ, VASP relaxed 13 defect structures with PBEsol, and then, with r²SCAN, the best at each charge that the defect held. A relaxation stops, often at its first step in the second functional, once it is predicted to gain under 4 meV more in the first or 8 meV in the second, and that gain is counted. One that runs out of steps may have up to 50 meV left. The size correction (after Kumagai and Oba) uses a static permittivity of 27 to 28 by axis.", "Only its likeliest places were calculated, so a lower one may have been missed. Only the nearest neighbours are listed, so longer bonds may be left out.", "The remaining notes are on the crystal's structure and ground state.", "In an intermetallic compound, boride, carbide or silicide of a transition metal, the gap in r²SCAN can be too wide as well as too narrow."], "structure": {"cell": {"a": 6.205, "c": 12.374}, "sites": [["Ta", "8d", 0.2424, 0.25, 0.125], ["Ru", "4a", 0, 0, 0], ["Pt", "4b", 0, 0, 0.5], ["Sn", "8d", 0.7547, 0.25, 0.125]], "relaxed_in": "r²SCAN", "starting_structure": "a calculated one from the Open Quantum Materials Database"}, "values": {"host_band_gap_eV": 1.44, "stable_charges": [1, -1], "transition_levels": [{"charges": "+1/-1", "above_valence_band_eV": 1.23, "below_conduction_band_eV": 0.22}]}, "ground_state": {"method": "r²SCAN", "program": "our DFT code", "energy_above_hull_meV_per_atom": 0, "magnetic_order": "none"}, "notes_on_the_results": {"notes": ["VASP then ran HSE06 on three of the defect's structures and on the perfect cell, with the atoms held. Those are the states that were stable in r²SCAN or might become so, and the hybrid hasn't tested any other charge. The valence-band top is the perfect cell's highest level, moved by r²SCAN's step from its k-point to the true top, and the gap of 1.4 eV is HSE06's by our DFT code. These values leave out spin–orbit coupling, which narrows the ground state's gap by 0.05 eV.", "As the Fermi level rises through the gap, the defect's charge goes from +1 to −1. (+1/−1) lies 1.23 eV above the valence-band top and 0.22 eV below the conduction-band bottom. It takes more than one electron at once (negative U), and there the charge 0 lies 0.21 eV higher by a hydrogen-like estimate.", "Counting from the valence-band top, the study from r²SCAN's energies, in the same gap, has (+1/−1) at 1.25 eV.", "At a charge of +1, it has 1 Ru at 1.67 Å. At a charge of −1, it has 1 Ta at 1.79 Å."]}, "run_times": {"this_property": ["Our DFT code, r²SCAN single point (12 atoms, 36 k-points): 12 s on 4 vCPUs (Intel Xeon).", "Our DFT code, HSE06 single point with band energies (12 atoms, 75 k-points, bands at 4 k-points): 81 s on 16 vCPUs (AMD EPYC).", "Our DFT code, r²SCAN single point with band energies (12 atoms, 75 k-points, bands at 4 k-points): 10 s on 4 vCPUs (Intel Xeon).", "Our DFT code, r²SCAN DFPT Γ-point phonons, permittivity and Born charges with their ground state (12 atoms, 5×5×5 k-mesh, further k-points of its own for the field's response): 80 s on 16 vCPUs (AMD EPYC).", "pydefect, finite-size charge corrections, 15 runs: 2 to 3 s each on 4 vCPUs (AMD EPYC), summing to 32 s.", "Its runs, timed or not, include those on the perfect crystal, and the semilocal search for the defect's structures."]}}